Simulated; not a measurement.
{"material": "amorphous SiO₂/largely crystalline HfO₂ with an oxide layer of 75% Sn and 25% Na", "family": "dipole layers between amorphous silica and largely crystalline hafnia", "design": {"dopant": "Na", "codopant": "Sn", "share": 75}, "added_cations_1e14_per_cm2": {"Na": 1.81, "Sn": 5.44}, "method": "Learned potentials made this structure. NEP89 quenched the two films, and PET-MAD relaxed them, and then, with every mass set to 25 u, melted the middle of the stack at 5000 K, held it at 3200 K for 4.5 ps, cooled it to 1400 K in 9 ps and then to 100 K, and relaxed it. r²SCAN at 500 eV (PAW, Γ point, dipole correction) then relaxed it for up to 12 steps, towards 0.12 eV/Å. Atoms tagged 0 stayed where the potentials put them, and those tagged 2 moved as one body. The undoped stacks' and crystalline oxides' values were calculated beforehand in the DFT code, with the same PAW files. A threshold shift is the vacuum step of a blank, which is the same stack with a layer of HfO₂, less this stack's.", "check_against_measurements": "This method missed its check: for six elements, differences between mean shifts were 0.32 V off, where 0.25 was allowed and predicting no change gives 0.44. That supports a large change's direction, and not its size. The other quantities are unchecked. No measured shift was compared for Na. No measured shift was compared for Sn.", "limits": "There is no silicon channel, gate metal or fixed charge, and the layer was put at the interface by hand. The potentials have no explicit long-range electrostatics. PET-MAD's energies favour large dipoles more than r²SCAN's do, so it probably exaggerates differences between layers. The slab's free faces can set its gap. The melt's height is fixed by an assumed volume for each oxide, which the added thickness mostly repeats.", "note": "This is one small glass. Its step scatters from glass to glass by 0.6 to 1.2 V, depending on the layer, so only the mean of many is a prediction. A state's shares are as the DFT code divides it among the atoms, and another division would give other shares.", "zero_of_the_shifts": "The blank only adds HfO₂ to HfO₂, which should shift nothing, yet its vacuum step lies 0.26 ± 0.05 V from that of the stack with no layer, for an unknown cause. So the zero of these shifts is unsure by about that much, and those from the blank were mostly more negative than the measured ones.", "threshold_shift_of_all_cells_V": {"mean": -0.454, "standard_error": 0.077, "cells": 123, "mean_from_the_stack_with_no_layer": -0.196}, "r2SCAN": {"vacuum_step_hafnia_less_silica_eV": 0.057, "slab_gap_eV": 2.792, "highest_filled_state_shares": {"O": 0.95, "Si": 0.0, "Hf": 0.05, "Na": 0.0, "Sn": 0.0}, "lowest_empty_state_shares": {"O": 0.59, "Si": 0.02, "Hf": 0.04, "Na": 0.01, "Sn": 0.34}, "threshold_shift_V": -1.759, "largest_force_left_eV_per_angstrom": 0.062, "dopants": {"Na": {"effective_coordination_number": 4.31, "oxygen_bond_angstrom": 2.412, "share_of_its_oxygens_on_Si": 0.67, "share_of_its_oxygens_on_Hf": 0.33}, "Sn": {"effective_coordination_number": 4.66, "oxygen_bond_angstrom": 1.999, "share_of_its_oxygens_on_Si": 0.3, "share_of_its_oxygens_on_Hf": 0.61}}, "Si_O_Si_bridges": 44, "oxygens_on_one_Si": 8, "O_O_bonds": 0}, "structure_from_the_learned_potentials": {"cell_angstrom": [10.5, 10.5, 29.0], "elements": "O O O O O Si Si Si Si O Si Si O O O O O O O O Si Si O O Si Si O O O O Si O O Si Si O O Si O O Si Si Si Si O Si O O O O O O Si Si O O O Si O O O O O Si O O O O O Si O O Hf O Hf Hf Hf Hf O O O O O O O O O O O Hf O O O O O O O O O O O O O O Hf Hf Hf O O O O O Hf Hf Hf O O O O O Hf Hf Hf Hf Hf Hf O Hf O Hf Hf O O O O O Hf Hf O O Hf O O O Na O O O O Na Sn Sn O O O O Sn Sn O O Sn Sn O O O", "tags": "011010011110010011100101011000111100001111111011100001110000000000111001221111211121211221222121121212211212212121211212122122221122111121222112111111111111111111111", "positions_angstrom": [[1.5, 6.109, 8.604], [6.822, 2.544, 9.606], [9.714, 9.017, 12.104], [9.453, 1.032, 5.278], [0.11, 7.092, 14.037], [4.208, 8.184, 6.283], [9.647, 2.476, 6.072], [9.261, 5.485, 11.083], [0.557, 9.195, 11.24], [4.028, 9.378, 10.731], [7.284, 4.071, 9.545], [3.072, 6.487, 8.471], [7.533, 4.379, 7.974], [0.193, 5.065, 11.709], [8.498, 3.562, 5.659], [2.8, 2.696, 7.597], [2.236, 1.931, 9.778], [2.558, 3.833, 12.456], [1.688, 9.11, 12.412], [9.347, 2.106, 7.636], [7.524, 4.675, 6.387], [0.932, 3.873, 12.561], [7.769, 8.031, 7.716], [6.939, 6.44, 20.106], [6.704, 9.218, 7.746], [0.242, 7.111, 8.966], [8.038, 5.999, 12.019], [3.265, 4.152, 5.512], [8.193, 6.123, 6.003], [9.105, 8.671, 5.476], [1.636, 1.406, 11.21], [4.522, 7.664, 14.859], [8.779, 0.801, 9.807], [3.453, 2.599, 13.096], [9.963, 10.041, 5.789], [0.976, 9.902, 5.27], [5.645, 8.907, 6.561], [2.952, 1.328, 8.461], [6.204, 0.43, 10.84], [9.075, 2.516, 15.799], [6.418, 6.05, 11.723], [4.245, 7.781, 11.058], [7.467, 1.439, 10.621], [4.154, 6.526, 13.718], [9.568, 6.492, 9.868], [2.338, 2.895, 6.04], [2.882, 1.298, 12.231], [3.642, 6.783, 9.939], [6.29, 5.004, 10.44], [3.351, 7.867, 7.636], [0.69, 3.065, 5.908], [9.98, 10.101, 7.411], [4.397, 5.188, 6.15], [5.1, 10.25, 9.876], [5.868, 9.087, 9.082], [5.505, 5.764, 13.059], [5.934, 4.643, 5.947], [2.359, 10.478, 5.885], [3.961, 5.355, 7.719], [3.424, 9.337, 5.463], [2.252, 0.192, 7.517], [2.692, 1.472, 5.29], [4.458, 0.77, 8.725], [8.807, 7.499, 6.609], [10.143, 7.243, 7.473], [4.354, 6.725, 5.536], [0.792, 8.341, 9.837], [8.765, 4.16, 10.246], [5.01, 2.856, 12.824], [9.003, 0.622, 8.193], [7.481, 0.161, 7.763], [3.046, 5.563, 14.36], [3.983, 4.89, 23.302], [5.133, 3.139, 23.726], [8.347, 8.27, 19.588], [2.866, 1.073, 16.198], [0.616, 6.707, 18.173], [0.267, 10.105, 18.515], [10.383, 3.149, 23.73], [1.616, 10.228, 20.105], [4.059, 6.711, 19.984], [9.321, 2.976, 19.557], [2.691, 3.147, 23.677], [1.687, 3.132, 20.11], [5.453, 4.89, 21.913], [6.815, 1.171, 14.677], [9.411, 10.09, 20.033], [5.452, 8.392, 21.91], [10.379, 10.148, 23.725], [5.801, 9.933, 18.008], [7.937, 10.146, 23.676], [7.979, 8.396, 21.719], [5.454, 1.394, 21.908], [4.169, 3.13, 19.856], [2.688, 10.144, 23.673], [10.072, 5.538, 16.453], [7.325, 4.392, 14.548], [2.732, 1.399, 21.718], [7.382, 4.498, 17.787], [2.73, 8.398, 21.713], [4.271, 10.179, 16.396], [5.13, 10.142, 23.723], [5.128, 6.64, 23.725], [0.483, 4.053, 14.096], [5.538, 3.138, 18.404], [1.318, 10.149, 22.2], [2.825, 1.545, 19.51], [7.981, 4.895, 21.721], [10.379, 6.645, 23.726], [4.358, 8.116, 17.862], [7.936, 6.649, 23.676], [1.926, 9.767, 15.302], [6.572, 3.143, 22.201], [8.199, 1.291, 19.539], [1.321, 3.149, 22.202], [4.101, 10.291, 19.371], [9.413, 6.32, 19.359], [7.983, 1.398, 21.72], [6.876, 10.026, 19.902], [7.94, 3.146, 23.677], [2.926, 4.857, 19.618], [3.981, 8.392, 23.299], [9.231, 8.395, 23.304], [8.355, 4.641, 19.674], [6.567, 6.642, 22.201], [9.234, 4.895, 23.305], [2.687, 6.647, 23.669], [3.986, 1.392, 23.301], [1.544, 6.809, 20.03], [8.37, 0.656, 15.941], [6.569, 10.144, 22.2], [0.202, 8.398, 21.914], [6.786, 3.178, 20.059], [9.23, 0.734, 17.827], [3.954, 2.08, 17.602], [1.699, 5.03, 18.149], [9.235, 1.398, 23.305], [3.056, 8.536, 19.656], [0.204, 1.401, 21.914], [2.732, 4.892, 21.716], [1.316, 6.646, 22.197], [3.109, 2.265, 14.646], [1.792, 6.956, 16.364], [0.202, 4.896, 21.912], [0.342, 3.455, 9.283], [3.572, 7.351, 12.443], [6.858, 8.082, 18.222], [0.782, 0.191, 10.651], [0.536, 2.5, 11.751], [5.836, 9.608, 14.543], [1.109, 5.729, 14.98], [8.556, 4.318, 16.105], [6.994, 9.823, 16.468], [4.665, 4.979, 18.082], [9.756, 8.411, 18.087], [9.643, 10.124, 14.94], [3.159, 8.403, 16.199], [6.82, 2.742, 13.589], [1.799, 8.634, 18.082], [5.858, 7.484, 11.211], [0.355, 9.02, 13.914], [5.555, 6.635, 18.655], [6.64, 1.424, 18.093], [1.622, 1.046, 17.805], [7.871, 2.119, 12.019]]}, "structure_after_r2SCAN": {"cell_angstrom": [10.5, 10.5, 29.0], "elements": "O O O O O Si Si Si Si O Si Si O O O O O O O O Si Si O O Si Si O O O O Si O O Si Si O O Si O O Si Si Si Si O Si O O O O O O Si Si O O O Si O O O O O Si O O O O O Si O O Hf O Hf Hf Hf Hf O O O O O O O O O O O Hf O O O O O O O O O O O O O O Hf Hf Hf O O O O O Hf Hf Hf O O O O O Hf Hf Hf Hf Hf Hf O Hf O Hf Hf O O O O O Hf Hf O O Hf O O O Na O O O O Na Sn Sn O O O O Sn Sn O O Sn Sn O O O", "tags": "011010011110010011100101011000111100001111111011100001110000000000111001221111211121211221222121121212211212212121211212122122221122111121222112111111111111111111111", "positions_angstrom": [[1.5, 6.109, 8.604], [6.862, 2.486, 9.591], [9.828, 8.655, 12.168], [9.453, 1.032, 5.278], [0.32, 6.764, 14.112], [4.208, 8.184, 6.283], [9.647, 2.476, 6.072], [9.34, 5.371, 11.08], [0.602, 9.01, 11.278], [4.08, 9.288, 10.76], [7.341, 4.005, 9.526], [3.072, 6.487, 8.471], [7.533, 4.379, 7.974], [0.276, 4.906, 11.678], [8.498, 3.562, 5.659], [2.8, 2.696, 7.597], [2.173, 1.809, 9.775], [2.569, 3.515, 12.491], [1.801, 8.905, 12.374], [9.347, 2.106, 7.636], [7.524, 4.675, 6.387], [0.948, 3.659, 12.524], [7.769, 8.031, 7.716], [7.344, 5.741, 20.087], [6.704, 9.218, 7.746], [0.236, 7.067, 8.96], [8.116, 5.883, 12.009], [3.265, 4.152, 5.512], [8.193, 6.123, 6.003], [9.105, 8.671, 5.476], [1.602, 1.236, 11.205], [4.728, 7.215, 14.861], [8.798, 0.762, 9.807], [3.445, 2.267, 13.164], [9.963, 10.041, 5.789], [0.976, 9.902, 5.27], [5.645, 8.907, 6.561], [2.952, 1.328, 8.461], [6.208, 0.385, 10.821], [9.233, 2.052, 15.916], [6.506, 5.937, 11.681], [4.31, 7.691, 11.088], [7.479, 1.381, 10.624], [4.28, 6.211, 13.657], [9.605, 6.385, 9.86], [2.338, 2.895, 6.04], [2.854, 1.051, 12.199], [3.673, 6.748, 9.935], [6.35, 4.962, 10.366], [3.351, 7.867, 7.636], [0.69, 3.065, 5.908], [9.98, 10.101, 7.411], [4.397, 5.188, 6.15], [5.087, 10.21, 9.878], [5.86, 9.061, 9.07], [5.612, 5.491, 12.963], [5.934, 4.643, 5.947], [2.359, 10.478, 5.885], [3.961, 5.355, 7.719], [3.424, 9.337, 5.463], [2.252, 0.192, 7.517], [2.692, 1.472, 5.29], [4.458, 0.77, 8.725], [8.807, 7.499, 6.609], [10.143, 7.243, 7.473], [4.354, 6.725, 5.536], [0.814, 8.274, 9.817], [8.819, 4.059, 10.23], [5.018, 2.52, 12.954], [9.003, 0.622, 8.193], [7.481, 0.161, 7.763], [3.165, 5.214, 14.211], [4.429, 4.139, 23.29], [5.579, 2.388, 23.715], [8.742, 7.568, 19.576], [3.158, 0.517, 16.217], [1.012, 5.991, 18.223], [0.656, 9.407, 18.519], [10.828, 2.398, 23.719], [2.045, 9.49, 20.1], [4.507, 5.993, 19.942], [9.726, 2.275, 19.501], [3.136, 2.396, 23.666], [2.119, 2.396, 20.088], [5.899, 4.14, 21.901], [6.935, 0.775, 14.754], [9.826, 9.399, 20.032], [5.898, 7.641, 21.899], [10.825, 9.397, 23.714], [6.198, 9.186, 17.952], [8.383, 9.395, 23.664], [8.425, 7.645, 21.707], [5.9, 0.643, 21.896], [4.608, 2.378, 19.87], [3.134, 9.393, 23.662], [10.341, 5.027, 16.483], [7.446, 3.999, 14.642], [3.178, 0.648, 21.706], [7.686, 3.956, 17.828], [3.176, 7.647, 21.702], [4.54, 9.579, 16.428], [5.576, 9.392, 23.711], [5.573, 5.89, 23.714], [0.46, 3.776, 14.047], [5.933, 2.424, 18.405], [1.764, 9.398, 22.188], [3.249, 0.81, 19.525], [8.427, 4.144, 21.709], [10.824, 5.894, 23.715], [4.787, 7.416, 17.82], [8.382, 5.898, 23.665], [2.175, 9.205, 15.354], [7.017, 2.392, 22.189], [8.608, 0.597, 19.52], [1.767, 2.398, 22.191], [4.541, 9.572, 19.36], [9.832, 5.604, 19.398], [8.428, 0.647, 21.708], [7.307, 9.283, 19.831], [8.386, 2.395, 23.666], [3.328, 4.123, 19.587], [4.426, 7.641, 23.287], [9.677, 7.644, 23.292], [8.761, 3.935, 19.676], [7.013, 5.891, 22.19], [9.68, 4.144, 23.293], [3.132, 5.896, 23.658], [4.432, 0.641, 23.29], [1.996, 6.074, 20.023], [8.557, 0.178, 16.011], [7.015, 9.393, 22.189], [0.648, 7.647, 21.902], [7.22, 2.422, 20.034], [9.608, 0.016, 17.795], [4.327, 1.439, 17.572], [2.071, 4.306, 18.135], [9.68, 0.647, 23.294], [3.509, 7.816, 19.663], [0.65, 0.65, 21.903], [3.178, 4.142, 21.704], [1.762, 5.896, 22.186], [3.11, 1.82, 14.683], [2.144, 6.314, 16.416], [0.648, 4.146, 21.9], [0.357, 3.329, 9.343], [3.694, 7.17, 12.472], [7.291, 7.348, 18.153], [0.717, 0.027, 10.72], [0.495, 2.341, 11.687], [6.042, 9.135, 14.497], [1.286, 5.332, 14.971], [8.787, 3.879, 16.099], [7.281, 9.168, 16.337], [5.022, 4.244, 18.078], [10.178, 7.7, 18.109], [9.896, 9.852, 14.898], [3.43, 7.845, 16.278], [6.839, 2.373, 13.702], [2.234, 7.963, 18.096], [5.93, 7.391, 11.232], [0.586, 8.671, 13.948], [5.988, 5.889, 18.593], [7.063, 0.724, 18.011], [2.006, 0.362, 17.84], [7.868, 2.017, 12.042]]}, "run_times": ["melt and quench of 2 cells with the learned potential PET-MAD, 64 runs (165 atoms): 2,116 to 9,102 s each on 4 vCPUs (AMD EPYC, Intel Xeon).", "r²SCAN relaxation, 128 runs (165 atoms): 138 to 1,027 s each on 16 vCPUs (AMD EPYC, Intel Xeon).", "HSE06 single point, 4 runs (165 atoms): 750 to 912 s each on 16 vCPUs (Intel Xeon)."]}